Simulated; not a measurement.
{"formula": "CsAgV2Cl8", "space_group": "P-3", "property": "magnetic ground state among collinear orders", "method": {"name": "r²SCAN+U+rVV10 (U = 1 eV on V)", "program": "dft", "known_error": "On oxides and halides with a U in our tests, it told rightly whether a magnet has a net moment or is an antiferromagnet in 158 of 184, missed measured ordered moments by 0.3 μB on average, and gave an order to 10 of 11 that really have none. Its competing phases and elements may have used any of our builds. Put on one zero, their energies agreed within 0.13 meV per atom in nine of ten, but about one magnetic run in fifty ended in another state."}, "notes": ["The moments are spins alone, and a site's is that within a sphere whose radius is about 0.4 of its atom's shortest bond.", "In our tests on five chlorides and bromides, the gap in r²SCAN with a U was up to 1.5 eV too narrow."], "caution": "Some of these results are doubtful; see the notes after them.", "values": {"magnetic_order": "ferromagnetic", "kind_of_order_is_decided_in_this_method": false, "net_moment_μB_per_formula_unit": 4.0, "magnetisation_T": 0.14, "site_moments_μB": {"V": 1.66}, "list_of_orders": [{"order": "spins opposed in all of the V–V pairs at 5.81 Å and none at 6.03 Å", "energy_meV_per_magnetic_atom": -0.1}, {"order": "parallel spins", "energy_meV_per_magnetic_atom": 0}, {"order": "spins opposed in all of the V–V pairs at 5.81 Å and all at 6.03 Å", "energy_meV_per_magnetic_atom": 0.1}, {"order": "spins opposed in none of the V–V pairs at 5.81 Å and all at 6.03 Å", "energy_meV_per_magnetic_atom": 0.2}]}, "structure": {"cell": {"a": 6.446, "c": 9.212}, "sites": [["Cs", "1a", 0, 0, 0], ["Ag", "1b", 0, 0, 0.5], ["V", "2d", "1/3", "2/3", 0.2575], ["Cl", "2d", "1/3", "2/3", 0.0153], ["Cl", "6g", -0.0036, 0.3351, 0.3246]], "relaxed_in": "r²SCAN+U+rVV10 (U = 1 eV on V)", "starting_structure": "a calculated one from the Alexandria database"}, "ground_state": {"method": "r²SCAN+U+rVV10", "program": "dft", "energy_above_hull_meV_per_atom": 89}, "notes_on_the_results": {"notes": ["By their coarse meshes of k-points, the list's energies can be several meV off.", "The lowest orders that were compared lie within 1 meV per magnetic atom of each other, so in this method the crystal would order only below about 10 K, if at all, unless other pairs of spins couple more strongly.", "The magnetic order is undecided, since the lowest states are too close to rank with confidence. One of them has opposed spins and no net moment, and the values are for another.", "This is the lowest state found from nine collinear starts. The list's distances and energies, per V, are from rougher runs with fewer k-points, on the structure relaxed from parallel spins. The differences below zero are too small for those runs to tell, and the lowest had no final run. The gap depends on the order: in r²SCAN+U+rVV10 and on the same k-points, another state, with opposed spins and no net moment, has a gap that is 0.17 eV wider. The list leaves out further states, from +0.4 up.", "The electrons with a U may settle in several states, and this is the lowest that a search found in this cell."]}}